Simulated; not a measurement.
{"formula": "IrTeI", "space_group": "P2_1/m", "property": "spin–orbit splittings at the band edges", "method": {"name": "r²SCAN with spin–orbit coupling", "program": "dft", "known_error": "In our tests on 11 semiconductors with no atom heavier than tellurium, r²SCAN's split-off energies were typically 5% under the measured ones (in Carrier and Wei, arXiv:cond-mat/0403409), while its gaps are usually too narrow, and its spin splittings have had only one test against measurement (Sakano et al., arXiv:1205.3005)."}, "notes": ["The bands, and so the gap, were made self-consistent with spin–orbit coupling, with no atom moved.", "The crystal has an inversion, which with time reversal keeps every level twofold, so no band's spins are split.", "Coordinates of k are in the reciprocal axes of the conventional cell."], "caution": "The crystal's structure or ground state is in some doubt; see the notes after the results.", "values": {"r²SCAN_gap_without_the_coupling_eV": 0.86, "r²SCAN_gap_with_the_coupling_eV": 0.76, "valence_top_at": "near k = (0.25, 0, 0.37)", "conduction_bottom_at": "near k = (0.29, 0, −0.44)", "valence_spin_splitting_meV": 0, "valence_spin_splitting_coefficient_α_eV_Å": 0, "conduction_spin_splitting_meV": 0, "conduction_spin_splitting_coefficient_α_eV_Å": 0}, "structure": {"cell": {"a": 6.125, "b": 3.914, "c": 6.985, "beta": 91.29}, "sites": [["Ir", "2e", 0.0054, 0.25, 0.2412], ["Te", "2e", 0.782, 0.25, 0.9192], ["I", "2e", 0.2407, 0.25, 0.5863]], "relaxed_in": "r²SCAN+rVV10", "starting_structure": "a calculated one from the Alexandria database"}, "ground_state": {"method": "r²SCAN+rVV10", "program": "dft", "energy_above_hull_meV_per_atom": 57, "magnetic_order": "none"}, "notes_on_the_results": {"notes": ["Without the coupling, neither edge is a threefold level that lies clear of the other bands, so no split-off energy is given.", "The remaining notes are on the crystal's structure and ground state.", "In our tests on compounds of Rh, Ir, Pd, Pt or Au with oxygen or a halogen, so narrow a gap in r²SCAN+rVV10 was typically 45 to 65% narrower than HSE06's, which may itself be too wide."]}, "run_times": {"this_property": ["r²SCAN single point, 2 runs (6 atoms): 22 s (60 k-points) and 47 s (216 k-points) on 4 vCPUs (Intel Xeon).", "r²SCAN single point with band energies, 3 runs (6 atoms, 60 k-points): from 17 s (bands at 119 k-points) to 21 s (bands at 77 k-points) on 4 vCPUs (Intel Xeon), summing to 58 s.", "r²SCAN+SOC single point with band energies (6 atoms, 60 k-points, with a search for the band edges over many further k-points): 12 s on 16 vCPUs (Intel Xeon).", "Together these used 12 vCPU-minutes."]}}